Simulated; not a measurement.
{"formula": "La4FeSb2S10", "space_group": "Pbcm", "property": "relaxed structure and ground state", "method": {"name": "r²SCAN", "program": "dft", "spin_orbit_shift_from": {"band gap": "r²SCAN+SOC", "formation energy": "r²SCAN+SOC"}, "in_general": "The crystal is relaxed with density functional theory in a plane-wave PAW code, using r²SCAN, a meta-GGA functional, with spin. DFT starts from a learned potential's guess (PET-MAD or PET-OMat) where that lies near the starting structure, and from the starting structure too where the guess goes far. A few collinear magnetic orders are tried wherever a moment survives, and the relaxation keeps the starting symmetry unless such an order lowers it. All this is at 0 K, for perfectly ordered crystals, without zero-point energy, spin–orbit coupling, a Hubbard U or long-range dispersion forces.", "caveats": ["The edges weren't searched for, so the gap with spin–orbit coupling may be narrower."]}, "structure": {"cell": {"a": 15.109, "b": 7.679, "c": 13.352}, "sites": [["La", "4c", 0.1245, 0.25, 0], ["La", "4c", 0.6256, 0.25, 0], ["La", "4d", 0.1907, 0.618, 0.25], ["La", "4d", 0.4376, 0.3773, 0.25], ["Fe", "4c", 0.3767, 0.25, 0], ["Sb", "4d", 0.0366, 0.9566, 0.25], ["Sb", "4d", 0.2841, 0.0455, 0.25], ["S", "4d", 0.1265, 0.2354, 0.25], ["S", "4d", 0.3739, 0.7598, 0.25], ["S", "8e", 0.0441, 0.5744, 0.1049], ["S", "8e", 0.2088, 0.588, 0.605], ["S", "8e", 0.2914, 0.0768, 0.6012], ["S", "8e", 0.4639, 0.0884, 0.1045]], "relaxed_in": "r²SCAN", "starting_structure": "a measured one from the Crystallography Open Database", "before_relaxation": {"space_group": "Pbcm", "cell": {"a": 15.066, "b": 7.59, "c": 13.341}, "sites": [["La", "4c", 0.1226, 0.25, 0], ["La", "4c", 0.627, 0.25, 0], ["La", "4d", 0.1897, 0.6206, 0.25], ["La", "4d", 0.4372, 0.377, 0.25], ["Fe", "4c", 0.3756, 0.25, 0], ["Sb", "4d", 0.0354, 0.9549, 0.25], ["Sb", "4d", 0.2842, 0.0488, 0.25], ["S", "4d", 0.125, 0.2397, 0.25], ["S", "4d", 0.3734, 0.7597, 0.25], ["S", "8e", 0.0436, 0.5775, 0.1047], ["S", "8e", 0.2082, 0.5843, 0.6052], ["S", "8e", 0.2897, 0.0763, 0.6024], ["S", "8e", 0.4647, 0.0863, 0.1049]]}}, "values": {"volume_Å3_per_atom": 22.78, "density_g_per_cm3": 5.04, "formation_energy_eV_per_atom": -1.643, "cohesive_energy_eV_per_atom": 4.88, "band_gap_eV": 0.39, "least_direct_gap_eV": 0.39, "formation_energy_with_spin_orbit_eV_per_atom": -1.641, "band_gap_with_spin_orbit_eV": 0.39, "magnetic_order": "antiferromagnetic", "net_spin_moment_μB_per_formula_unit": 0.0, "largest_atomic_spin_moment_μB": 3.19}, "measured": ["Measured at an unlisted temperature: a = 15.066 Å, b = 7.590 Å and c = 13.341 Å (Zhao et al., Inorganic Chemistry, 2009; COD 4303798). The relaxed volume is 1.6% larger. In the measured cell, the relaxed fractional coordinates put every atom within 0.04 Å of its measured place."], "notes_on_the_results": {"notes": ["Relaxed La₄FeSb₂S₁₀: space group Pbcm, 68 atoms in the primitive cell, 22.78 Å³ per atom, 5.04 g/cm³", "Neighbours: La1 and La2 have 10 S at 3.07 to 3.34 Å. La3 has 8 S at 2.92 to 3.09 Å and 3 Sb (1 at 3.49, 1 at 3.57 and 1 at 3.65 Å). La4 has 8 S at 2.94 to 3.09 Å and 1 Sb at 3.45 Å. Fe has 4 S at 2.29 Å [FeS₄ tetrahedron]. Sb1 has 6 S (3 at 2.46 to 2.53 and 3 at 2.99 to 3.26 Å) and 1 La at 3.49 Å [2 more S at 3.52 Å]. Sb2 has 4 S (2 at 2.47, 1 at 2.58 and 1 at 2.79 Å) and 1 La at 3.45 Å [SbS₄, all to one side, with angles of 80, 84, 103 and 153°]. S1 has 3 Sb (1 at 2.53, 1 at 2.79 and 1 at 2.99 Å) and 3 La (1 at 3.09 and 2 at 3.34 Å). S2 has 1 Sb at 2.58 Å and 5 La at 2.97 to 3.34 Å. S3 has 1 Sb at 2.46 Å and 3 La (1 at 2.96, 1 at 3.11 and 1 at 3.20 Å). S4 has 2 Sb at 2.47 and 3.26 Å and 3 La (1 at 2.99, 1 at 3.13 and 1 at 3.21 Å). S5 and S6 have 1 Fe at 2.29 Å and 4 La at 2.92 to 3.24 Å. The shortest La–Fe distance is 3.60 Å, Sb–Sb 3.80 Å and Fe–Sb 3.95 Å.", "Formation energy: −1.643 eV per atom, from double hcp La (space group P6_3/mmc), ferromagnetic bcc Fe (space group Im-3m), rhombohedral Sb (space group R-3m) and orthorhombic S₈ (space group Fddd).", "Magnetism: antiferromagnetic, with no net moment. Spins are opposed in all of the Fe–Fe pairs at 5.35 Å and in none at 6.68 Å. The spins form (100) layers 3.7 to 11.4 Å apart, two up and two down. The moments within atomic spheres, whose radii are about 0.4 of each atom's shortest bond and so grow with it, are Fe ±3.19, S5 ±0.05, S6 ±0.06 μB.", "This is the lowest state found from 16 collinear starts. On the structure relaxed from parallel spins, rougher runs with fewer k-points give the states these energies in meV per Fe, by the share of Fe–Fe pairs that are opposed: this order (all at 5.35 Å, none at 6.68 Å and none at 12.01 Å), −8.9; all at 5.35 Å, none at 6.68 Å and all at 12.01 Å, −8.4; all at 5.35 Å, half at 6.68 Å and none at 12.01 Å, −6.0; all at 5.35 Å, half at 6.68 Å and all at 12.01 Å, −5.5; parallel, 0. With the full k-points, and relaxed only where that promised a gain, this state lies 8.6 meV per Fe below parallel spins. Relaxing this order promised next to no gain, so its structure is the one to which the parallel start relaxed. The list leaves out further states, from −4.1 up.", "Band gap (r²SCAN): 0.39 eV, direct. That is in the zone of the magnetic cell, which is twice as large as the crystal's primitive cell and folds its bands.", "Band gap in r²SCAN, with spin–orbit coupling: 0.39 eV, against 0.39 eV without it. The edges weren't searched for, so the gap with it may be narrower. That change is small, as is the mean one in the direct gaps, so these bands are taken not to be inverted by it.", "Spin moments in μB with the coupling (and without it, on the same k-mesh), given without their signs, and started from the ground state's own along c: Fe 3.19 (3.19). Orbital moments aren't counted.", "In r²SCAN the coupling raises the formation energy by 0.002 eV per atom, to −1.641."]}, "run_times": {"this_calculation": ["The learned potential PET-OMat, first guess at the structure, which DFT may not use (68 atoms): 11 s on 4 vCPUs (AMD EPYC).", "r²SCAN single point, 25 runs: from 24 s (68 atoms, 8 k-points, light settings) to 8.3 min (136 atoms, 6 k-points, spin-polarised) on 16 vCPUs, summing to 44 min.", "r²SCAN relaxation (68 atoms, 45 k-points, spin-polarised, 9 steps): 7.6 min on 16 vCPUs (Intel Xeon).", "r²SCAN single point with band energies, 2 runs (136 atoms, 18 k-points, spin-polarised): 6.2 min (bands at 9 k-points) and 14 min (bands at 34 k-points) on 16 vCPUs (AMD EPYC).", "r²SCAN+SOC single point with band energies (136 atoms, 6 k-points, bands at 13 k-points): 2.7 h on 32 vCPUs (AMD EPYC).", "Together these used 105 vCPU-hours."]}}